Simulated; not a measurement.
{"formula": "CrRh6Zn", "space_group": "P4/mmm", "property": "magnetocrystalline anisotropy and orbital moments", "method": {"name": "r²SCAN with spin–orbit coupling, in the projected form, by second variation, summed by tetrahedra", "program": "dft", "known_error": "On 20 ferromagnetic metals in our tests, given their measured structures and orders, it had the measured easy direction for 16 and the anisotropy constant within a factor of two for 10, but another order can reverse its sign. r²SCAN has no unique form for spins that can tilt. On 60 random magnets with small cells, in the DFT code but with smearing, older PAW data and coarser k-meshes, the spin–orbit part in its multicollinear form, which we trust less, differed from the projected form's by a median of 21%, and had the other sign for 6. In the projected form, second variation came within 10% of self-consistent runs for 56 of the 58 of those that had both."}, "notes": ["In the calculated order, spins are opposed in all of the Cr–Cr pairs at 3.78 Å and in none at 5.35 Å. The real crystal's pattern can be another.", "The anisotropy is for 0 K, and includes the dipolar energy. We haven't tested the orbital moments against measurements.", "The remaining notes are on the crystal's structure and ground state.", "r²SCAN puts the magnetic metals Cr, Fe and Co too low in energy beside many of their compounds, so one that has been made can seem unstable, most of all where that element is among its competing phases.", "r²SCAN can give a metal moments that are too large, or that the real one lacks, and can choose the wrong order."], "values": {"anisotropy_constant_MJ_per_m3": 0.098, "anisotropy_energy_meV_per_magnetic_atom": 0.066, "easy_axis": "c", "direction_is_clear_of_the_k_point_error": true, "orbital_moments_μB": {"spins along c": {"Cr": 0.02}, "spins along a": {"Cr": 0.017}}}, "structure": {"cell": {"a": 3.783, "c": 7.587}, "sites": [["Cr", "1a", 0, 0, 0], ["Rh", "1c", 0.5, 0.5, 0], ["Rh", "1d", 0.5, 0.5, 0.5], ["Rh", "4i", 0, 0.5, 0.2458], ["Zn", "1b", 0, 0, 0.5]], "relaxed_in": "r²SCAN", "starting_structure": "a calculated one from the Alexandria database"}, "ground_state": {"method": "r²SCAN", "program": "dft", "energy_above_hull_meV_per_atom": 34, "magnetic_order": "antiferromagnetic"}, "notes_on_the_results": {"notes": ["Spin–orbit coupling is added to the collinear state by second variation. In r²SCAN the spin moments within atomic spheres are Cr ±2.53 μB.", "The easy axis is c. Spins at right angles to it, along a, cost 0.066 meV per magnetic atom more, so K = 0.098 MJ/m³, to within about 0.047 from the k-points and how they are summed.", "In meV per magnetic atom, the energy along a less that along c is made of +0.072 from spin–orbit coupling in second variation with smearing, −0.018 from removing the smearing and +0.013 from the dipolar fields between the atoms (without a sample's shape). Half the change in each element's spin–orbit energy is Cr −0.090, Rh +0.130, Zn −0.016. That splits what two elements cause together equally between them, and would add up to the first part if second order were exact. Here the shares add up to +0.024, which is far from it, so they are at best a rough guide to which element causes the anisotropy.", "Orbital moments are means over a site's atoms, projected on orthogonalised (Löwdin) atomic orbitals, in second variation, and positive where parallel to the atom's spin.", "The dipolar part is summed over the spin density of the run without spin–orbit coupling. It leaves out each atom's field on itself, taking an atom to be all the points that lie nearest to it. With touching spheres as the atoms, it would be +0.012 meV per magnetic atom, in place of +0.013.", "In its projected form, r²SCAN sees the spin density only along the direction that is being tested, so a tilt of the spins away from that direction has no exchange field.", "By the DFT code's own check, second variation's spin–orbit part may be off even in sign, through terms of higher order in the coupling or too coarse a k-mesh.", "The finest k-mesh has 1,944 points. The directions' energies are summed on it by tetrahedra, which have no smearing but converge more slowly with the k-mesh. The density, the spin and orbital moments and the elements' shares have a Gaussian smearing of 0.1 eV. The PAW data and the cutoff, of 528 eV, are the defaults of the DFT code."]}, "run_times": {"this_property": ["r²SCAN single point (16 atoms, 243 k-points, spin-polarised): 24 s on 8 vCPUs (Intel Xeon).", "NumPy and SciPy, dipolar sum over the spin density: 7 s on 8 vCPUs (Intel Xeon).", "r²SCAN single point with force-theorem magnetic anisotropy, continued from the converged state (16 atoms, 243 k-points, 1,944-point k-mesh for the non-self-consistent bands, spin-polarised): 3.5 min on 8 vCPUs (Intel Xeon).", "Together these used 33 vCPU-minutes."]}}